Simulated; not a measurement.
{"formula": "Li5SbO4", "space_group": "P2_1/m", "property": "orbital make-up of the electronic states", "method": {"name": "r²SCAN, with Löwdin's projections of the states", "program": "our DFT code", "known_error": "In our tests on 61 crystals, our DFT code and VASP agreed within 0.05 eV on a centre and 1 point on a share nine times in ten, but another choice of orbitals often changes a share by 10 to 60% of itself, and typically moves a centre by 0.1 eV, or by 0.3 for an early metal's d and 0.7 for a metal's p."}, "notes": ["Our DFT code projects the states on free atoms' orbitals, made orthogonal by Löwdin's method, and our own script averages over energy, so counts and shares are approximate.", "A shell's centre is the mean energy of the middle 80% of its filled states, over all its element's atoms, and its marks are the means around their 10% and 90% points. Its count includes its share of the bonds, so a formally empty shell has one too.", "What a shell has below the lowest energy that is counted, as in the 2s bands of N, O and F, is left out, so its count can be short.", "Energies are from the valence-band top, and states are counted down to −12 eV, or −17 for Sb 5s. A shell may have gaps between its marks, so its centre is a mean and needn't be a level. Weight in a distant band can pull a mark far out, and the centre too.", "The shares of the highest filled and the lowest empty state are means over any states that are degenerate with them. Those within 0.3 eV can differ, since a flatter band nearby can outweigh that state.", "The rest of the states lies in shells that aren't named, such as most elements' outer s, or in no orbital, as between the atoms. Most metals' empty p shells aren't projected on, so their neighbours' counts and shares take in part of that weight.", "These states are calculated without spin–orbit coupling, which would split Sb 5p.", "The remaining notes are on the crystal's structure and ground state.", "The gap in r²SCAN is typically 20 to 30% too narrow, by our tests."], "values": {"filled_shells": {"Sb 5s": {"electrons_per_atom": 1.3, "centre_eV": -6.88, "lower_mark_eV": -8.2, "upper_mark_eV": -0.5}, "Sb 5p": {"electrons_per_atom": 1.8, "centre_eV": -3.84, "lower_mark_eV": -4.7, "upper_mark_eV": -1.0}, "O 2p": {"electrons_per_atom": 5.3, "centre_eV": -2.51, "lower_mark_eV": -4.7, "upper_mark_eV": -0.9}}, "shares_within_0.3_eV_of_the_valence_band_top_percent": {"O 2p": 75, "Sb 5s": 13, "Sb 5p": 8, "the rest": 4}, "shares_within_0.3_eV_of_the_conduction_band_bottom_percent": {"Sb 5p": 42, "O 2p": 21, "Sb 5s": 1, "the rest": 37}, "shares_of_the_highest_filled_state_percent": {"O 2p": 78, "Sb 5s": 13, "Sb 5p": 6, "the rest": 3}, "shares_of_the_lowest_empty_state_percent": {"Sb 5p": 43, "O 2p": 17, "the rest": 39}}, "structure": {"cell": {"a": 5.016, "b": 5.92, "c": 7.692, "beta": 102.85}, "sites": [["Li", "2e", 0.171, 0.25, 0.2158], ["Li", "4f", 0.2601, 0.0118, 0.5347], ["Li", "4f", 0.3287, 0.5183, 0.8909], ["Sb", "2e", 0.8298, 0.25, 0.7837], ["O", "2e", 0.3918, 0.25, 0.0491], ["O", "2e", 0.5398, 0.25, 0.5602], ["O", "4f", 0.0176, 0.5025, 0.6993]], "relaxed_in": "r²SCAN", "starting_structure": "a calculated one from the Alexandria database"}, "ground_state": {"method": "r²SCAN", "program": "our DFT code", "energy_above_hull_meV_per_atom": 72, "magnetic_order": "none"}, "run_times": {"this_property": ["Our DFT code, r²SCAN single point with density of states (20 atoms, 100 k-points, 960-point k-mesh for the density of states): 39 s on 16 vCPUs (Intel Xeon)."]}}